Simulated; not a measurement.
{"formula": "B18H16S2", "space_group": "P2_1/c", "property": "band gap", "method": {"name": "HSE06, without phonons or spin–orbit coupling, but for the values that name the coupling", "program": "dft", "known_error": "In our tests on crystals of molecules or rare-gas atoms, HSE06's gap was 2 to 4.6 eV narrower than our G₀W₀'s and 3.8 narrower than one measured band gap, though 0.3 above one edge of absorption."}, "notes": ["HSE06's band edges were sought on its k-mesh, at points where the ground state's bands lie at or near their edges, and where its own levels pointed to a narrower gap. So a place that symmetry doesn't fix is usually taken from those bands, and is only rough.", "Coordinates of k are in the reciprocal axes of the conventional cell."], "structure": {"cell": {"a": 6.294, "b": 9.626, "c": 13.175, "beta": 113.15}, "sites": [["B", "4e", 0.0517, 0.241, 0.4661], ["B", "4e", 0.0666, 0.5755, 0.5259], ["B", "4e", 0.0701, 0.6491, 0.6505], ["B", "4e", 0.1739, 0.6714, 0.1518], ["B", "4e", 0.2203, 0.6586, 0.0274], ["B", "4e", 0.3388, 0.6606, 0.5198], ["B", "4e", 0.3364, 0.5822, 0.6409], ["B", "4e", 0.3396, 0.7015, 0.7371], ["B", "4e", 0.4402, 0.7381, 0.1423], ["H", "4e", 0.0577, 0.0993, 0.8126], ["H", "4e", 0.1341, 0.5671, 0.1895], ["H", "4e", 0.2441, 0.2004, 0.4997], ["H", "4e", 0.2447, 0.5527, 0.9878], ["H", "4e", 0.3709, 0.1902, 0.3283], ["H", "4e", 0.436, 0.0247, 0.1697], ["H", "4e", 0.4567, 0.6222, 0.4744], ["H", "4e", 0.4309, 0.6964, 0.8344], ["S", "4e", 0.0382, 0.7873, 0.9146]], "relaxed_in": "r²SCAN+rVV10", "starting_structure": "a measured one from the Crystallography Open Database"}, "values": {"band_gap_eV": 5.07, "gap_type": "indirect, but nearly direct", "valence_top_at": "Γ", "conduction_bottom_at": "near k = (0.48, 0.33, −0.29)", "least_direct_gap_eV": 5.08, "least_direct_gap_at": "near k = (0.5, 0.17, 0)", "band_gap_with_spin_orbit_eV": 5.07}, "ground_state": {"method": "r²SCAN+rVV10", "program": "dft", "energy_above_hull_meV_per_atom": 75, "band_gap_eV": 4.29, "magnetic_order": "none"}, "notes_on_the_results": {"notes": ["Spin–orbit coupling doesn't change the gap in r²SCAN on this structure, and so is taken not to change HSE06's.", "The remaining notes are on the crystal's structure and ground state.", "Its volume ends 6% smaller than in the measured structure from which it began. The calculation leaves out thermal and zero-point expansion."]}, "run_times": {"this_property": ["HSE06 single point with band energies (72 atoms, 12 k-points, bands at 9 k-points): 35 s on 32 vCPUs (AMD EPYC).", "r²SCAN single point, 2 runs (72 atoms): 9 s (16 k-points) and 13 s (60 k-points) on 16 vCPUs (AMD EPYC).", "r²SCAN single point with band energies, 3 runs (72 atoms, 16 k-points): from 10 s (bands at 15 k-points) to 28 s (bands at 58 k-points) on 16 vCPUs (AMD EPYC), summing to 64 s.", "r²SCAN+SOC single point with band energies (72 atoms, 16 k-points, with a search for the band edges over many further k-points): 26 s on 16 vCPUs (AMD EPYC).", "Together these used 49 vCPU-minutes.", "Of these, the runs added for a study of the band edges with spin–orbit coupling (methods run: r²SCAN, r²SCAN+SOC) used 30 vCPU-minutes.", "A calculation may also rest on runs that weren't added for it."]}}